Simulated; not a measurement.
{"formula": "Ge3MoF9", "space_group": "Cc", "property": "magnetic ordering temperature, exchange couplings and magnons", "method": {"name": "r²SCAN+U (U = 2.7 eV on Mo) fit to collinear orders' energies, with a classical Monte Carlo", "program": "The DFT code and UppASD 6.0.2", "known_error": "On oxides and fluorides with a U it was mostly too low, and came within a quarter of the measured ordering temperature for 7 of 9 in our first test but only 1 of 11 in a second, where it gave 0.1 to 2 times the measured one, and it was far too high for a ferromagnetic iodide."}, "notes": ["These values belong to the calculated collinear order, which may well not be the real one, and another order would have others.", "The couplings are from the energies of collinear orders, with the relaxed crystal held. 15 runs were made, in cells of up to 52 atoms. The k-meshes have 12 to 27 points.", "The Curie–Weiss temperature is much rougher than an ordering temperature, and can have the wrong sign where couplings compete.", "A coupling's neighbours are the number of such pairs that an atom of its first site has, on average.", "With the same couplings, quantum spins S would have mean-field and Curie–Weiss temperatures (S + 1)/S times as large as these classical ones.", "With a U the couplings and magnons may still be too strong. Classical spins order too low, which can hide that in the temperature.", "The remaining notes are on the crystal's structure and ground state.", "The gap in r²SCAN+U may be too narrow, but a U on Mo or W can also open a gap in a crystal that is really a metal.", "r²SCAN+U can choose the wrong magnetic order, or give one to a crystal that really has none."], "caution": "The crystal's structure or ground state is in some doubt; see the notes after the results.", "structure": {"cell": {"a": 13.357, "b": 7.62, "c": 10.141, "beta": 119.85}, "sites": [["Ge", "4a", 0, 0.0436, 0], ["Ge", "4a", 0.0662, 0.371, 0.7869], ["Ge", "4a", 0.2811, -0.0006, 0.9059], ["Mo", "4a", 0.2753, 0.3764, 0.6292], ["F", "4a", 0.0308, 0.2708, 0.9784], ["F", "4a", 0.1274, 0.1368, 0.8225], ["F", "4a", 0.2183, 0.1035, 0.2251], ["F", "4a", 0.1307, 0.398, 0.6517], ["F", "4a", 0.1933, 0.1927, 0.4617], ["F", "4a", 0.2122, 0.4352, -0.0487], ["F", "4a", 0.3614, 0.4325, 0.2977], ["F", "4a", 0.338, 0.2012, 0.8001], ["F", "4a", 0.4185, 0.3595, 0.5988]], "relaxed_in": "r²SCAN+U (U = 2.7 eV on Mo)", "starting_structure": "a calculated one from the Alexandria database"}, "values": {"curie_temperature_K": 0.5, "mean_field_temperature_K": 0.71, "curie_weiss_temperature_K": 0.71, "model_keeps_the_order": true, "magnon_bandwidth_meV": 0.24, "spin_wave_stiffness_meV_Å2": 0.73, "exchange_stiffness_pJ_per_m": 0.0, "mean_spins_with_what_they_induce_μB": {"Mo": 3.0}, "chief_couplings": [{"pair": "Mo–Mo", "distance_Å": 5.41, "neighbours": 2, "J_meV": 0.05}, {"pair": "Mo–Mo", "distance_Å": 6.35, "neighbours": 2, "J_meV": 0.01}, {"pair": "Mo–Mo", "distance_Å": 7.66, "neighbours": 2, "J_meV": 0.02}, {"pair": "Mo–Mo", "distance_Å": 7.69, "neighbours": 2, "J_meV": 0.0}, {"pair": "Mo–Mo", "distance_Å": 8.31, "neighbours": 2, "J_meV": 0.0}]}, "ground_state": {"method": "r²SCAN+U", "program": "dft", "energy_above_hull_meV_per_atom": 47, "magnetic_order": "ferromagnetic", "kind_of_order_is_decided_in_this_method": false}, "notes_on_the_results": {"notes": ["They are fitted to E = −Σ J e·e over pairs of unit vectors, so a positive J favours parallel spins. There are 7 couplings, out to 8.3 Å, which take in those of longer bonds. Of the couplings, 2 are too small to tell from none, and taken as none. The fit misses the energies by 0.00 meV per spin, where those energies span 0.18 meV per spin.", "All of one atom's couplings add up to: Mo +0.18 meV.", "In the model this order is stable against every small turn, so no spiral, canting or other order lies lower.", "The magnons are from linear spin-wave theory without anisotropy. Their stiffness is the geometric mean of three principal values that run from 0.43 to 1.3 meV Å².", "The remaining notes are on the crystal's structure and ground state.", "The crystal's relaxation moved far from the starting structure.", "The magnetic order is undecided, since the lowest states are too close to rank with confidence.", "The gap depends on the order: in r²SCAN+U and on the same k-points, another state, with opposed spins and no net moment, has a gap that is 0.13 eV wider."]}, "run_times": {"this_property": ["r²SCAN+U single point, 15 runs (spin-polarised): from 18 s (26 atoms, 3×3×3 k-mesh) to 58 s (52 atoms, 18 k-points) on 16 vCPUs (AMD EPYC), summing to 8.2 min.", "UppASD, classical Heisenberg Monte Carlo temperature scan with the model's ground state and spin waves (2 spins and 10 couplings per cell, supercells of some thousands of spins): 22 s on 16 vCPUs (AMD EPYC).", "Together these used 2.3 vCPU-hours."]}}